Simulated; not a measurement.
{"material": "ZrBi on 6H-SiC(0001)", "family": "contacts to silicon carbide", "design": {"semiconductor": "6H-SiC", "face": "(0001)", "contact": "ZrBi"}, "name": "ZrBi on 6H-SiC(0001)", "semiconductor": "6H-SiC", "semiconductor_face": "(0001)", "contact": "ZrBi", "contact_structure": "relaxed from COD 8100032", "contact_space_group": "Cmcm", "spin": "none, so any magnetic order is left out", "terminating_element": null, "segregated_element": null, "method": "Periodic cells of alternating semiconductor and contact, each with two interfaces and its own orientation of the contact, which takes the strain. The learned potential PET-MAD chose each cell's endings and arrangement. Our DFT code then relaxed all but the semiconductor's middle in r²SCAN (PAW, 480 eV). A barrier joins r²SCAN's Fermi level to the bulk's HSE06 band edges through the electrostatic potential in that middle, with spin–orbit coupling in the valence edge. It is the named face's, and the interface energy is the mean of that face's and the opposite one's. The interface energy is against the bulk semiconductor and the strained contact, whose strain energy is the learned potential's, at the chemical potentials given, which are in the middle of any range that is left free, and against the pure element for any added atoms. That with no reservoir has each cell at the potentials that favour it least, of those that the two crystals allow. A relaxation has settled once its forces are under 0.12 eV/Å and the next step promises under 0.03 eV, or once they are under 0.35 eV/Å and two steps have gained under 0.03 eV.", "check_against_measurements": {"summary": "This method failed its comparison with measurements on such contacts. Against 8 published barriers of cleanly laid or reacted contacts on bare 6H-SiC, it was 0.39 eV off (root mean square), and 0.18 eV too high on average. Seven more, on oxygen-covered 3C-SiC, were 0.71 eV too low. Over all 15, the difference between two contacts was 0.51 eV off, which is worse than the 0.41 eV of predicting none, and had the right sign in only 12 of 23 pairs that differ by 0.2 eV or more. Most compounds, and interface energies, are unchecked. The calculated gaps are 0.11 to 0.14 eV under the measured ones in Hara's thesis (Kyoto University). So these values are this method's, and aren't known to be a real contact's.", "properties": {}}, "notes": ["with one cell, the barrier is that of the arrangement found, and another search could give a different one", "on this polar face the barrier is rough, as the potential's slope in the semiconductor's middle is followed in a straight line to the face", "every interface is clean and at 0 K; the search lets the outer 3 to 4 Å of each crystal mix, which for a reactive metal can take up most or all of the contact, as that may be only 11 Å thick", "the search is short and can miss the lowest arrangement, and the barriers have no image lowering or band bending", "the k-mesh is shifted to leave out the zone's centre, so states at a band's very edge aren't sampled; a negative barrier means that the Fermi level lies in the band, and its size is rough", "VASP supplied the band edges' small steps from the k-mesh to the true extrema, and the spin–orbit shift", "the search could add or remove outer atoms, so the element that meets the contact needn't be the one that usually ends this face"], "electron_barrier_eV": 0.69, "hole_barrier_eV": 2.22, "hse06_band_gap_eV": 2.91, "interface_energy_J_per_m2": 1.54, "interface_energy_with_no_reservoir_J_per_m2": 1.83, "values_are": "means over the cells", "cells_without_a_result": 0, "barrier_standard_error_eV": 0.27, "barrier_standard_error_is": "from the 0.27 eV by which such a contact's cells usually scatter", "chemical_potentials_against_the_elements_eV": {"Si": -0.36, "C": -0.36, "Zr": -0.48, "Bi": -0.48}, "cells": [{"contact_face": "(001)", "contact_strains_percent": [5.5, -1.7], "area_angstrom2": 65.6, "formula": "C72Bi27Si72Zr32", "electron_barrier_eV": 0.69, "hole_barrier_eV": 2.22, "interface_energy_J_per_m2": 1.54, "rough_electron_barrier_at_the_opposite_face_eV": 1.18, "k_mesh": [4, 4, 1], "largest_force_eV_per_angstrom": 0.097, "relaxation_settled": true, "thickest_mixed_layer_angstrom": 0.0, "contact_atoms": 59, "contact_atoms_over_3.6_angstrom_from_the_semiconductors": 43, "structure_from_the_learned_potential": {"lattice_angstrom": [[-1.538, 7.993, 0.0], [-7.692, -2.664, 0.0], [3.839, 1.344, 45.726]], "species": ["Bi", "Bi", "Bi", "Zr", "Zr", "Zr", "Zr", "Zr", "Zr", "C", "C", "C", "C", "C", "C", "C", "C", "Si", "Si", "Si", "Si", "Si", "Si", "Si", "Si", "C", "C", "C", "C", "C", "C", "C", "C", "Si", "Si", "Si", "Si", "Si", "Si", "Si", "Si", "C", "C", "C", "C", "C", "C", "C", "C", "Si", "Si", "Si", "Si", "Si", "Si", "Si", "Si", "C", "C", "C", "C", "C", "C", "C", "C", "Si", "Si", "Si", "Si", "Si", "Si", "Si", "Si", "C", "C", "C", "C", "C", "C", "C", "C", "Si", "Si", "Si", "Si", "Si", "Si", "Si", "Si", "C", "C", "C", "C", "C", "C", "C", "C", "Si", "Si", "Si", "Si", "Si", "Si", "Si", "Si", "C", "C", "C", "C", "C", "C", "C", "C", "Si", "Si", "Si", "Si", "Si", "Si", "Si", "Si", "C", "C", "C", "C", "C", "C", "C", "C", "Si", "Si", "Si", "Si", "Si", "Si", "Si", "Si", "C", "C", "C", "C", "C", "C", "C", "C", "Si", "Si", "Si", "Si", "Si", "Si", "Si", "Si", "Zr", "Zr", "Zr", "Zr", "Zr", "Bi", "Bi", "Bi", "Bi", "Bi", "Bi", "Zr", "Zr", "Zr", "Bi", "Bi", "Bi", "Zr", "Zr", "Zr", "Zr", "Zr", "Zr", "Bi", "Bi", "Bi", "Bi", "Bi", "Bi", "Zr", "Zr", "Zr", "Bi", "Bi", "Bi", "Zr", "Zr", "Zr", "Zr", "Zr", "Zr", "Bi", "Bi", "Bi", "Bi", "Bi", "Bi", "Zr", "Zr", "Zr"], "cartesian_positions_angstrom": [[-7.415, 0.723, -14.225], [-2.89, 0.317, -13.423], [-6.341, 5.003, -13.424], [-3.327, 5.469, -12.308], [-4.642, 2.655, -12.25], [-7.698, -2.645, -12.249], [-5.796, -0.21, -12.046], [-1.585, 2.649, -12.023], [-7.705, 2.709, -12.024], [-1.557, 6.254, -10.457], [-3.119, 3.548, -10.456], [-7.69, 0.886, -10.412], [-4.563, 6.184, -10.407], [-6.154, 3.482, -10.384], [-1.478, 0.921, -10.384], [-4.65, 0.88, -10.364], [-6.166, -1.746, -10.363], [-1.584, 4.466, -9.79], [-7.653, 4.478, -9.785], [-3.093, 1.721, -9.786], [-3.089, 7.137, -9.783], [-4.651, 4.431, -9.782], [-4.535, -0.938, -9.752], [-6.159, 1.751, -9.689], [-7.675, -0.873, -9.69], [-1.55, 4.446, -7.9], [-7.694, 4.437, -7.887], [-3.076, 1.778, -7.888], [-3.07, 7.114, -7.88], [-4.62, 4.428, -7.88], [-4.607, -0.894, -7.864], [-6.165, 1.763, -7.822], [-7.687, -0.874, -7.822], [-3.089, 5.334, -7.251], [-3.069, 0.001, -7.238], [-7.702, 2.666, -7.237], [-1.546, 2.67, -7.237], [-6.151, 5.319, -7.237], [-4.616, 2.661, -7.233], [-7.69, -2.665, -7.233], [-6.144, -0.007, -7.207], [-6.148, -0.004, -5.328], [-7.7, 2.665, -5.348], [-3.076, 0.002, -5.348], [-4.614, 2.663, -5.344], [-6.155, 5.325, -5.348], [0.0, -0.002, -5.344], [-1.544, 2.67, -5.348], [-3.08, 5.33, -5.356], [-7.694, -0.888, -4.718], [-1.544, 4.443, -4.718], [-4.611, -0.891, -4.715], [-6.155, 1.777, -4.718], [-7.693, 4.44, -4.717], [-3.076, 7.104, -4.72], [-3.078, 1.777, -4.717], [-4.615, 4.44, -4.72], [-7.692, -0.888, -2.831], [-1.538, 4.441, -2.831], [-4.615, -0.888, -2.831], [-6.153, 1.776, -2.831], [-7.692, 4.441, -2.831], [-3.077, 7.105, -2.831], [-3.077, 1.776, -2.831], [-4.615, 4.441, -2.831], [-1.538, 0.888, -2.204], [-3.077, 3.553, -2.204], [-6.153, -1.776, -2.204], [-7.692, 0.888, -2.204], [-1.538, 6.217, -2.204], [-4.615, 6.217, -2.204], [-4.615, 0.888, -2.204], [-6.153, 3.553, -2.204], [-1.538, 0.888, -0.317], [-3.077, 3.553, -0.317], [-6.153, -1.776, -0.317], [-7.692, 0.888, -0.317], [-1.538, 6.217, -0.317], [-4.615, 6.217, -0.317], [-4.615, 0.888, -0.317], [-6.153, 3.553, -0.317], [-6.153, 0.0, 0.314], [-7.692, 2.664, 0.314], [-3.077, 0.0, 0.314], [-4.615, 2.664, 0.314], [-6.153, 5.329, 0.314], [0.0, 0.0, 0.314], [-1.538, 2.664, 0.314], [-3.077, 5.329, 0.314], [-6.153, 0.0, 2.206], [-7.692, 2.664, 2.206], [-3.077, 0.0, 2.206], [-4.615, 2.664, 2.206], [-6.153, 5.329, 2.206], [0.0, 0.0, 2.206], [-1.538, 2.664, 2.206], [-3.077, 5.329, 2.206], [-1.538, 0.888, 2.831], [-3.077, 3.553, 2.831], [-6.153, -1.776, 2.831], [-7.692, 0.888, 2.831], [-1.538, 6.217, 2.831], [-4.615, 6.217, 2.831], [-4.615, 0.888, 2.831], [-6.153, 3.553, 2.831], [-1.538, 0.889, 4.721], [-3.076, 3.554, 4.723], [-6.154, -1.778, 4.727], [-7.693, 0.887, 4.722], [-1.537, 6.22, 4.727], [-4.613, 6.22, 4.722], [-4.615, 0.888, 4.723], [-6.155, 3.554, 4.722], [-7.694, -0.89, 5.347], [-1.536, 4.442, 5.346], [-4.614, -0.889, 5.346], [-6.156, 1.777, 5.342], [-7.69, 4.441, 5.356], [-3.075, 7.11, 5.347], [-3.076, 1.777, 5.342], [-4.617, 4.444, 5.342], [-4.615, 4.447, 7.23], [-6.158, 1.775, 7.231], [-3.079, 1.779, 7.235], [-1.533, 4.443, 7.241], [-4.613, -0.892, 7.241], [-3.073, 7.112, 7.247], [-7.696, -0.893, 7.247], [-7.687, 4.439, 7.262], [-4.624, 2.671, 7.847], [-6.154, 0.001, 7.856], [-3.082, 0.004, 7.859], [-1.543, 2.669, 7.86], [-3.077, 5.33, 7.856], [-7.684, 2.658, 7.879], [-6.143, 5.329, 7.879], [-9.226, 5.328, 7.883], [-4.639, 2.68, 9.729], [-3.081, 5.337, 9.744], [-6.162, 0.001, 9.744], [-3.099, 0.008, 9.765], [-1.555, 2.681, 9.765], [-7.681, 2.654, 9.798], [-6.139, 5.326, 9.798], [-9.222, 5.325, 9.807], [-3.12, 1.803, 10.32], [-3.1, 7.099, 10.373], [-7.696, -0.864, 10.375], [-4.644, -0.886, 10.382], [-1.554, 4.467, 10.383], [-7.665, 4.426, 10.397], [-6.124, 1.754, 10.418], [-4.581, 4.428, 10.418], [-1.656, 2.656, 12.432], [-3.124, 0.108, 12.431], [-0.014, 0.008, 12.455], [-7.608, 2.531, 12.539], [-5.996, 5.326, 12.543], [-3.001, 5.751, 13.592], [-6.489, -0.276, 13.594], [-4.66, 2.692, 13.617], [-7.406, 4.27, 15.107], [-3.696, -0.326, 15.322], [-1.575, 3.351, 15.329], [-0.785, 0.453, 15.812], [-4.416, 4.743, 16.091], [-6.32, 1.453, 16.093], [-6.525, -1.029, 17.948], [-4.336, 2.503, 18.099], [-2.374, 6.166, 17.947], [-1.383, 3.317, 18.142], [-7.06, 4.073, 18.036], [-3.564, -0.458, 18.138], [-4.349, 4.89, 20.015], [-0.779, 0.45, 20.016], [-6.409, 1.323, 20.016], [-1.681, 3.349, 20.999], [-7.326, 4.232, 20.928], [-3.739, -0.217, 20.996], [-6.788, -0.831, 22.276], [-4.732, 2.733, 22.264], [-2.673, 6.295, 22.276], [-5.64, 5.621, 23.205], [-2.053, 1.191, 23.224], [-7.682, 2.085, 23.206], [-1.992, 3.539, 25.207], [-7.65, 4.42, 25.197], [-4.058, -0.039, 25.207], [-7.021, -0.675, 25.166], [-4.968, 2.871, 25.15], [-2.925, 6.42, 25.165], [-5.625, 5.569, 27.175], [-2.078, 1.207, 27.205], [-7.63, 2.095, 27.175], [-6.768, -0.856, 28.04], [-4.722, 2.727, 28.027], [-2.641, 6.294, 28.039], [-1.539, 3.497, 29.468], [-7.279, 4.206, 29.833], [-3.796, -0.41, 29.475], [-4.305, 4.82, 30.286], [-0.85, 0.495, 30.2], [-6.324, 1.326, 30.287]]}, "structure_relaxed_in_r2scan": {"lattice_angstrom": [[-1.538, 7.993, 0.0], [-7.692, -2.664, 0.0], [3.782, 1.372, 45.814]], "species": ["Bi", "Bi", "Bi", "Zr", "Zr", "Zr", "Zr", "Zr", "Zr", "C", "C", "C", "C", "C", "C", "C", "C", "Si", "Si", "Si", "Si", "Si", "Si", "Si", "Si", "C", "C", "C", "C", "C", "C", "C", "C", "Si", "Si", "Si", "Si", "Si", "Si", "Si", "Si", "C", "C", "C", "C", "C", "C", "C", "C", "Si", "Si", "Si", "Si", "Si", "Si", "Si", "Si", "C", "C", "C", "C", "C", "C", "C", "C", "Si", "Si", "Si", "Si", "Si", "Si", "Si", "Si", "C", "C", "C", "C", "C", "C", "C", "C", "Si", "Si", "Si", "Si", "Si", "Si", "Si", "Si", "C", "C", "C", "C", "C", "C", "C", "C", "Si", "Si", "Si", "Si", "Si", "Si", "Si", "Si", "C", "C", "C", "C", "C", "C", "C", "C", "Si", "Si", "Si", "Si", "Si", "Si", "Si", "Si", "C", "C", "C", "C", "C", "C", "C", "C", "Si", "Si", "Si", "Si", "Si", "Si", "Si", "Si", "C", "C", "C", "C", "C", "C", "C", "C", "Si", "Si", "Si", "Si", "Si", "Si", "Si", "Si", "Zr", "Zr", "Zr", "Zr", "Zr", "Bi", "Bi", "Bi", "Bi", "Bi", "Bi", "Zr", "Zr", "Zr", "Bi", "Bi", "Bi", "Zr", "Zr", "Zr", "Zr", "Zr", "Zr", "Bi", "Bi", "Bi", "Bi", "Bi", "Bi", "Zr", "Zr", "Zr", "Bi", "Bi", "Bi", "Zr", "Zr", "Zr", "Zr", "Zr", "Zr", "Bi", "Bi", "Bi", "Bi", "Bi", "Bi", "Zr", "Zr", "Zr"], "cartesian_positions_angstrom": [[-7.433, 0.737, -14.248], [-2.871, 0.358, -13.526], [-6.361, 4.97, -13.527], [-3.338, 5.478, -12.244], [-4.657, 2.644, -12.206], [-7.696, -2.62, -12.206], [-5.846, -0.178, -12.048], [-1.586, 2.616, -12.033], [-7.675, 2.728, -12.032], [-1.557, 6.243, -10.453], [-3.109, 3.555, -10.453], [-7.68, 0.88, -10.435], [-4.58, 6.196, -10.381], [-6.154, 3.492, -10.368], [-1.487, 0.917, -10.368], [-4.641, 0.888, -10.359], [-6.167, -1.755, -10.359], [-1.581, 4.465, -9.81], [-7.661, 4.471, -9.784], [-3.088, 1.733, -9.784], [-3.092, 7.137, -9.777], [-4.651, 4.437, -9.777], [-4.55, -0.927, -9.753], [-6.152, 1.757, -9.698], [-7.675, -0.881, -9.698], [-1.545, 4.444, -7.907], [-7.696, 4.438, -7.883], [-3.077, 1.78, -7.883], [-3.067, 7.112, -7.874], [-4.617, 4.428, -7.874], [-4.608, -0.893, -7.862], [-6.166, 1.763, -7.827], [-7.686, -0.872, -7.827], [-3.084, 5.332, -7.256], [-3.069, 0.001, -7.242], [-7.701, 2.665, -7.243], [-1.544, 2.671, -7.243], [-6.15, 5.321, -7.242], [-4.616, 2.662, -7.237], [-7.691, -2.664, -7.237], [-6.144, -0.006, -7.213], [-6.147, -0.004, -5.328], [-7.699, 2.664, -5.346], [-3.074, 0.002, -5.346], [-4.614, 2.662, -5.342], [-6.154, 5.325, -5.346], [0.002, 0.0, -5.343], [-1.542, 2.67, -5.347], [-3.077, 5.329, -5.354], [-7.692, -0.888, -4.72], [-1.542, 4.443, -4.72], [-4.611, -0.891, -4.717], [-6.154, 1.776, -4.72], [-7.693, 4.44, -4.719], [-3.075, 7.104, -4.723], [-3.077, 1.777, -4.719], [-4.614, 4.439, -4.723], [-7.692, -0.888, -2.831], [-1.538, 4.441, -2.831], [-4.615, -0.888, -2.831], [-6.153, 1.776, -2.831], [-7.692, 4.441, -2.831], [-3.077, 7.105, -2.831], [-3.077, 1.776, -2.831], [-4.615, 4.441, -2.831], [-1.538, 0.888, -2.204], [-3.077, 3.553, -2.204], [-6.153, -1.776, -2.204], [-7.692, 0.888, -2.204], [-1.538, 6.217, -2.204], [-4.615, 6.217, -2.204], [-4.615, 0.888, -2.204], [-6.153, 3.553, -2.204], [-1.538, 0.888, -0.317], [-3.077, 3.553, -0.317], [-6.153, -1.776, -0.317], [-7.692, 0.888, -0.317], [-1.538, 6.217, -0.317], [-4.615, 6.217, -0.317], [-4.615, 0.888, -0.317], [-6.153, 3.553, -0.317], [-6.153, 0.0, 0.314], [-7.692, 2.664, 0.314], [-3.077, 0.0, 0.314], [-4.615, 2.664, 0.314], [-6.153, 5.329, 0.314], [0.0, 0.0, 0.314], [-1.538, 2.664, 0.314], [-3.077, 5.329, 0.314], [-6.153, 0.0, 2.206], [-7.692, 2.664, 2.206], [-3.077, 0.0, 2.206], [-4.615, 2.664, 2.206], [-6.153, 5.329, 2.206], [0.0, 0.0, 2.206], [-1.538, 2.664, 2.206], [-3.077, 5.329, 2.206], [-1.538, 0.888, 2.831], [-3.077, 3.553, 2.831], [-6.153, -1.776, 2.831], [-7.692, 0.888, 2.831], [-1.538, 6.217, 2.831], [-4.615, 6.217, 2.831], [-4.615, 0.888, 2.831], [-6.153, 3.553, 2.831], [-1.534, 0.886, 4.72], [-3.07, 3.552, 4.722], [-6.149, -1.781, 4.725], [-7.687, 0.884, 4.721], [-1.532, 6.217, 4.725], [-4.608, 6.216, 4.722], [-4.611, 0.884, 4.722], [-6.149, 3.551, 4.723], [-7.688, -0.894, 5.347], [-1.529, 4.44, 5.345], [-4.609, -0.895, 5.345], [-6.15, 1.772, 5.343], [-7.685, 4.437, 5.353], [-3.07, 7.106, 5.347], [-3.072, 1.774, 5.34], [-4.61, 4.44, 5.343], [-4.603, 4.439, 7.232], [-6.145, 1.768, 7.232], [-3.07, 1.773, 7.229], [-1.522, 4.44, 7.238], [-4.605, -0.902, 7.238], [-3.064, 7.106, 7.245], [-7.685, -0.899, 7.245], [-7.678, 4.434, 7.258], [-4.611, 2.663, 7.857], [-6.142, -0.009, 7.863], [-3.075, -0.004, 7.853], [-1.533, 2.666, 7.852], [-3.063, 5.324, 7.863], [-7.67, 2.654, 7.879], [-6.133, 5.317, 7.879], [-9.215, 5.321, 7.887], [-4.612, 2.663, 9.74], [-3.051, 5.332, 9.751], [-6.142, -0.023, 9.751], [-3.093, -0.009, 9.749], [-1.538, 2.684, 9.748], [-7.648, 2.647, 9.789], [-6.116, 5.301, 9.789], [-9.21, 5.319, 9.806], [-3.087, 1.783, 10.316], [-3.097, 7.093, 10.381], [-7.691, -0.863, 10.381], [-4.633, -0.919, 10.399], [-1.52, 4.473, 10.399], [-7.642, 4.413, 10.414], [-6.098, 1.731, 10.442], [-4.548, 4.417, 10.442], [-1.657, 2.638, 12.469], [-3.111, 0.117, 12.468], [-0.002, 0.002, 12.411], [-7.589, 2.492, 12.566], [-5.95, 5.328, 12.568], [-3.011, 5.883, 13.694], [-6.603, -0.333, 13.696], [-4.663, 2.691, 13.596], [-7.423, 4.285, 15.059], [-3.718, -0.225, 15.329], [-1.668, 3.329, 15.331], [-0.792, 0.456, 15.87], [-4.467, 4.792, 16.064], [-6.385, 1.472, 16.065], [-6.601, -0.954, 17.992], [-4.454, 2.571, 18.124], [-2.475, 6.193, 17.992], [-1.511, 3.34, 18.14], [-7.175, 4.142, 18.024], [-3.649, -0.362, 18.139], [-4.394, 4.928, 20.054], [-0.825, 0.476, 20.045], [-6.464, 1.341, 20.054], [-1.72, 3.358, 20.998], [-7.355, 4.247, 20.916], [-3.768, -0.189, 20.998], [-6.814, -0.816, 22.275], [-4.765, 2.752, 22.273], [-2.7, 6.31, 22.275], [-5.666, 5.642, 23.185], [-2.073, 1.198, 23.207], [-7.718, 2.087, 23.185], [-1.976, 3.522, 25.197], [-7.626, 4.404, 25.181], [-4.037, -0.048, 25.197], [-6.984, -0.694, 25.156], [-4.946, 2.857, 25.151], [-2.89, 6.396, 25.156], [-5.638, 5.593, 27.154], [-2.075, 1.199, 27.165], [-7.661, 2.088, 27.154], [-6.794, -0.841, 28.03], [-4.726, 2.73, 28.019], [-2.667, 6.307, 28.03], [-1.595, 3.446, 29.42], [-7.286, 4.208, 29.681], [-3.781, -0.34, 29.421], [-4.338, 4.85, 30.272], [-0.86, 0.498, 30.197], [-6.368, 1.334, 30.272]]}}], "notes_on_the_results": {"notes": ["the search could add or remove atoms at the chemical potentials given, as if from a reservoir, and the interface energy includes what that gained; had the two crystals been their only source, with pure elements left over, the same cells would give 1.83 J/m², or less if those elements reacted in turn"]}, "run_times": ["structure search with the learned potential PET-MAD (203 atoms): 958 s on 16 vCPUs (AMD EPYC).", "r²SCAN relaxation in our DFT code (203 atoms): 265 s on 16 vCPUs (Intel Xeon).", "r²SCAN single point in our DFT code (203 atoms): 1,654 s on 16 vCPUs (Intel Xeon)."]}